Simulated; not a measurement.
{"formula": "Ge2Sb2S5", "space_group": "P-3m1", "property": "surface energy and work function", "of": {"face": "(1 1 -2 1)", "termination": "half a plane of S, with Sb at 0.21 Å, S at 0.38 Å and Ge at 0.64 Å beneath it as cut"}, "method": {"name": "r²SCAN+rVV10 on a slab", "program": "dft", "known_error": "In our r²SCAN tests, work functions were 0.2 eV too low on average and up to 0.7 (37 faces of 16 crystals), and five elements' mean surface energies within 21% of measurement; compounds' are untested."}, "notes": ["The surface stress is rough: in our test on one face of a metal, it went from 0.8 to 1.9 N/m with the mesh and the thickness.", "Layers, chains or molecules can stay where the learned potential left them, with forces under the limit, so the outer atoms' moves are unsure.", "The cut leaves half of one plane on each side, and a face that ends in a whole plane can have very different values.", "The cut breaks 8.2 Sb–S (2.65 to 2.87 Å) and 3.7 Ge–S (2.48 Å) bonds per nm², for the two new faces together.", "The slab is bare and stoichiometric. A learned potential (PET-OMat) chose its cut and starting positions, from which r²SCAN+rVV10 relaxed it, with its middle held. A reconstruction may have been missed, and no other thickness was tried.", "The values leave out spin–orbit coupling."], "caution": "Some of these results are doubtful; see the notes after them.", "values": {"surface_energy_J_per_m2": 0.35, "work_function_eV": 4.79, "tensile_surface_stress_averaged_over_directions_N_per_m": 0.5, "outer_atoms_move_out_from_slab_middle_A": {"S": 0.02}}, "structure": {"cell": {"a": 3.788, "c": 16.532}, "sites": [["Ge", "2c", 0, 0, 0.3415], ["Sb", "2d", "1/3", "2/3", 0.1121], ["S", "1a", 0, 0, 0], ["S", "2d", "1/3", "2/3", 0.4127], ["S", "2d", "1/3", "2/3", 0.7969]], "relaxed_in": "r²SCAN+rVV10", "starting_structure": "a calculated one from the Alexandria database", "slab": {"atoms": 108, "thickness_A": 11.3, "surface_cell": {"a": 13.12, "b": 16.96, "gamma": 78.8}}}, "ground_state": {"method": "r²SCAN+rVV10", "program": "dft", "energy_above_hull_meV_per_atom": 141, "magnetic_order": "none"}, "notes_on_the_results": {"notes": ["Relaxing forms new Ge–S bonds of 2.59 Å in place of severed ones.", "It moves Ge atoms by up to 2.2 Å, so the values are of a face that has rearranged, and may no longer end as it was cut.", "Another cut of this face gives 0.34 J/m².", "The remaining notes are on the crystal's structure and ground state.", "The ground state's bands, in r²SCAN+rVV10, touch or overlap only slightly, and that functional can close a real gap."]}, "run_times": {"this_property": ["The learned potential PET-OMat, first guess at the structure, which DFT may not use (9 atoms): 10 s on 4 vCPUs (AMD EPYC).", "The learned potential PET-OMat, screening and relaxations of candidate slabs, 3 runs (at most 112 atoms): from 2.5 min (1 face) to 4.4 min (14 faces) on 16 vCPUs, summing to 9.4 min.", "r²SCAN+rVV10 relaxation in a fixed cell, 4 runs (cell with vacuum): from 7 s (9 atoms, 100 k-points, 5 steps) to 5.7 min (108 atoms, 9 k-points, 10 steps) on 16 vCPUs, summing to 12 min.", "r²SCAN+rVV10 single point (9 atoms, 225 k-points, cell with vacuum): 10 s on 4 vCPUs (AMD EPYC).", "r²SCAN+rVV10 single point, 7 runs: from 7 s (9 atoms, 900 k-points) to 4.0 min (108 atoms, 20 k-points, cell with vacuum) on 16 vCPUs, summing to 9.3 min.", "r²SCAN+rVV10 single point with band energies, 2 runs (cell with vacuum): 6 s (9 atoms, 225 k-points, bands at 16 k-points) and 2.3 min (54 atoms, 36 k-points, bands at 17 k-points) on 16 vCPUs (AMD EPYC).", "Together these used 8.8 vCPU-hours.", "These runs were for 4 cuts of its faces together."]}}